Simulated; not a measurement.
{"formula": "GdAt2Cl", "space_group": "C2/m", "property": "band gap", "method": {"name": "HSE06, without phonons or spin–orbit coupling, but for the values that name the coupling", "program": "dft", "known_error": "We have no test against measurement on compounds of At, and in our tests on ten ionic halides to which it gave 4 to 6 eV, HSE06 was 1.1 to 2.6 eV narrower than the measured band gap."}, "notes": ["That is with the moments along c, and is only an estimate, since a magnet's band edges may be other states in the two methods.", "Coordinates of k are in the reciprocal axes of the conventional cell.", "The remaining notes are on the crystal's structure and ground state.", "Nearly all the compounds of At from which the hull is built are copies of like elements' compounds, so a missing competing phase is likelier than usual.", "Spin–orbit coupling, left out unless a result names it, is strong in At. In our r²SCAN tests it raised four astatides' formation energies by 0.2 eV per At atom, lowered KAtF₄'s by as much, and narrowed the astatides' gaps by up to 0.9 eV.", "r²SCAN+rVV10 can choose the wrong magnetic order, or give one to a crystal that really has none."], "structure": {"cell": {"a": 7.669, "b": 12.645, "c": 7.481, "beta": 108.51}, "sites": [["Gd", "4g", 0, 0.1597, 0], ["At", "8j", 0.2509, 0.1664, 0.7406], ["Cl", "4i", 0.1895, 0, 0.209]], "relaxed_in": "r²SCAN+rVV10", "starting_structure": "a guess, made by putting other elements into another crystal's structure, with its cell estimated from like compounds, by learned potentials and a fit to DFT's volumes"}, "values": {"band_gap_eV": 3.2, "gap_type": "indirect", "valence_top_at": "zone-boundary point k = (0, 1, 0)", "conduction_bottom_at": "zone-boundary point k = (0.5, 0.5, −0.5)", "least_direct_gap_eV": 3.34, "least_direct_gap_at": "zone-boundary point k = (0, 1, 0)", "band_gap_with_spin_orbit_eV": 2.57}, "ground_state": {"method": "r²SCAN+rVV10", "program": "dft", "energy_above_hull_meV_per_atom": 45, "band_gap_eV": 2.08, "band_gap_with_spin_orbit_eV": 1.46, "magnetic_order": "antiferromagnetic"}, "notes_on_the_results": {"notes": ["The gap with spin–orbit coupling is HSE06's, less the 0.63 eV that the coupling takes from the gap in r²SCAN+rVV10 on this structure."]}, "run_times": {"this_property": ["HSE06 single point with band energies (8 atoms, 3×3×3 k-mesh, bands at 6 k-points, spin-polarised): 51 s on 16 vCPUs (AMD EPYC)."]}}